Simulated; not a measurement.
{"formula": "AgMgRuF6", "space_group": "P-31c", "property": "relaxed structure and formation energy", "method": {"name": "r²SCAN", "program": "dft", "known_error": "On oxides and halides in our tests, it missed measured formation enthalpies by 0.07 eV per atom and volumes by 1% on average. Its competing phases and elements may have used any of our builds. Put on one zero, their energies agreed within 0.13 meV per atom in nine of ten, but about one magnetic run in fifty ended in another state."}, "notes": ["A learned potential took the relaxation's first steps, and DFT finished it. No distortion of lower symmetry was looked for, except any that an order of spins or orbitals brings, so the crystal may be unstable against one.", "The hull is built from a list of measured and predicted phases of these elements, in the same method. Most of those were relaxed by a learned potential and then loosely by DFT, which in a few left the potential's cell as it was.", "In our tests the cohesive energies of 22 transition metals missed by 0.4 eV per atom on average, and a compound carries its elements' errors in proportion.", "The formation energy is relative to fcc Ag, hcp Mg, hcp Ru and F₂ molecules.", "Our list of phases has no other structure of this formula, so none was compared.", "The calculation leaves out spin–orbit coupling, which is strong on Ru, and can change or remove the moments, and with them the order and any gap.", "r²SCAN can choose the wrong magnetic order, or give one to a crystal that really has none."], "caution": "Some of these results are doubtful; see the notes after them.", "values": {"formation_energy_eV_per_atom": -2.325, "energy_above_hull_meV_per_atom": 64, "cohesive_energy_eV_per_atom": 4.12, "band_gap_eV": 0.78, "gap_is_direct": true, "least_direct_gap_eV": 0.78, "density_g_per_cm3": 4.57, "volume_Å3_per_atom": 14.03, "magnetic_order": "ferromagnetic", "kind_of_order_is_decided_in_this_method": false, "net_moment_μB_per_formula_unit": 1.0, "dimensions_of_bonding": 3, "is_polar": false, "nearest_neighbours_Å": {"Mg–F": 2.0, "Ru–F": 2.01, "Ag–F": 2.44}, "neighbours": {"Ag": "6 F at 2.44 Å [AgF₆ octahedron, angles 84 to 96°]", "Mg": "6 F at 2.00 Å [MgF₆ octahedron, angles 81 to 95°]", "Ru": "6 F at 2.01 Å [RuF₆ octahedron, angles 80 to 95°]", "F": "1 Mg at 2.00 Å, 1 Ru at 2.01 Å and 1 Ag at 2.44 Å"}, "shortest_distances_of_other_pairs_Å": {"Mg–Ru": 3.06}, "lowest_mixture_of_other_formulas": [{"formula": "Ag2RuF6", "space_group": "P4_2/mnm", "share_of_atoms": 0.5, "formation_energy_eV_per_atom": -1.669, "structure_is_from": "OQMD"}, {"formula": "MgF2", "space_group": "P4_2/mnm", "share_of_atoms": 0.25, "formation_energy_eV_per_atom": -3.835, "structure_is_from": "the Materials Project"}, {"formula": "MgRuF6", "space_group": "R-3", "share_of_atoms": 0.222, "formation_energy_eV_per_atom": -2.684, "structure_is_by_analogy": true}, {"formula": "Ru", "share_of_atoms": 0.028}], "energy_above_that_mixture_meV_per_atom": 64}, "structure": {"cell": {"a": 5.303, "c": 10.367}, "sites": [["Ag", "2b", 0, 0, 0], ["Mg", "2c", "1/3", "2/3", 0.25], ["Ru", "2d", "2/3", "1/3", 0.25], ["F", "12i", 0.0013, 0.3579, 0.1488]], "relaxed_in": "r²SCAN", "before_relaxation": {"source": "a calculated one from the Alexandria database", "space_group": "P-31c", "cell": {"a": 5.386, "c": 10.496}, "sites": [["Ag", "2b", 0, 0, 0], ["Mg", "2c", "1/3", "2/3", 0.25], ["Ru", "2d", "2/3", "1/3", 0.25], ["F", "12i", 0.0006, 0.3624, 0.1474]]}}, "notes_on_the_results": {"notes": ["The lowest orders that were compared lie within 1 meV per magnetic atom of each other, so in this method the crystal would order only below about 10 K, if at all, unless other pairs of spins couple more strongly.", "Through its 6 F, Ag shares corners with 6 Mg and 6 Ru. Through its 6 F, Mg shares edges with 3 Ru, and corners with 6 Ag. Through its 6 F, Ru shares edges with 3 Mg, and corners with 6 Ag.", "The magnetic order is undecided, since the lowest states are too close to rank with confidence.", "The gap depends on the order: in r²SCAN and on the same k-points, another state, with opposed spins and no net moment, has a gap that is 0.07 eV wider.", "The band gap is direct, at Γ. Both edges of the gap belong to the minority spin.", "Without a U, the gap in r²SCAN of a compound with moments on an open d shell can be several times too narrow."]}, "run_times": {"relaxation_and_ground_state": ["The learned potential PET-MAD, first guess at the structure, which DFT may not use (18 atoms): 12 s on 4 vCPUs (AMD EPYC).", "r²SCAN single point, 6 runs (18 atoms): from 7 s (75 k-points, light settings) to 16 s (108 k-points, spin-polarised, light settings) on 4 vCPUs (AMD EPYC), summing to 75 s.", "r²SCAN single point, 7 runs (spin-polarised): from 11 s (18 atoms, 196 k-points) to 30 s (36 atoms, 48 k-points, light settings) on 16 vCPUs (AMD EPYC), summing to 2.2 min.", "r²SCAN relaxation (18 atoms, 75 k-points, spin-polarised, 5 steps): 11 s on 16 vCPUs (AMD EPYC).", "r²SCAN single point with band energies, 2 runs (18 atoms, 196 k-points, spin-polarised): 11 s (bands at 3 k-points) and 16 s (bands at 73 k-points) on 16 vCPUs (AMD EPYC).", "Together these used 51 vCPU-minutes."]}}